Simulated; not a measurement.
{"formula": "LiCe(BH4)3Cl", "space_group": "I-43m", "property": "refractive index and optical absorption", "method": {"name": "r²SCAN by independent particles, moved to HSE06's gap, without excitons, local fields, phonons or spin–orbit coupling", "program": "dft", "known_error": "We have no test on magnets, and in our tests on 54 other crystals with direct gaps over 1.2 eV, it missed the refractive index measured below the gap by 3% on average."}, "notes": ["Spin–orbit coupling, which is left out, splits a partly filled f shell, and may change the gap and this spectrum markedly.", "The onsets share the error of HSE06's gap. We have no test on such magnets, and in our tests on 44 magnetic insulators of 3d metals HSE06 missed the measured gap by 0.7 eV on average.", "The remaining notes are on the crystal's structure and ground state.", "r²SCAN leaves the 4f electron of trivalent Ce at the Fermi level, which can make an insulator a metal. A partly filled 4f shell has several states in r²SCAN, and a calculation can end in one that is up to 0.1 eV per atom above the lowest.", "r²SCAN can choose the wrong magnetic order, or give one to a crystal that really has none."], "caution": "Some of these results are doubtful; see the notes after them.", "values": {"refractive_index_at_long_wavelengths": 1.55, "electronic_permittivity": 2.41, "refractive_index_at_589_nm": 1.57, "abbe_number": 66, "onset_of_direct_absorption_at_1_per_μm_eV": 4.65, "onset_above_band_gap_eV": 0.07, "onset_of_direct_absorption_at_10_per_μm_eV": 7.03, "direct_absorption_at_589_nm_per_μm": 0, "efficiency_of_an_ideal_solar_cell_0.5_μm_thick_by_direct_absorption_percent": 0.0}, "structure": {"cell": {"a": 11.734}, "sites": [["Li", "2a", 0, 0, 0], ["Li", "6b", 0, 0.5, 0.5], ["Ce", "8c", 0.1521, 0.1521, 0.1521], ["B", "24g", 0.1215, 0.1215, 0.3684], ["H", "24g", 0.1139, 0.1139, 0.4704], ["H", "24g", 0.194, 0.194, 0.3458], ["H", "48h", 0.0321, 0.1521, 0.3226], ["Cl", "8c", 0.3933, 0.3933, 0.3933]], "relaxed_in": "r²SCAN", "starting_structure": "a calculated one from the Open Quantum Materials Database"}, "ground_state": {"method": "r²SCAN", "program": "dft", "energy_above_hull_meV_per_atom": 27, "magnetic_order": "ferromagnetic", "kind_of_order_is_decided_in_this_method": false}, "notes_on_the_results": {"notes": ["Every transition is moved up by 3.59 eV, which makes the least direct gap 4.59 eV, as in HSE06. That is also its band gap, to within 0.02 eV.", "The transition across r²SCAN's least direct gap, at Γ, is forbidden or nearly so: its Kane energy 2|p|²/m is under 0.01 eV. No transition at that point up to 3.0 eV higher has a mean Kane energy of 1 eV.", "Up to 12 eV, the mean ε₂, smoothed by 0.1 eV, has peaks of 0.25 at 7.1 eV, 0.93 at 9.0 eV and 5.4 at 10.8 eV.", "The shift exceeds the gap that it corrects, so the strength of the absorption near the edge is uncertain. Where that absorption is strong, the index is uncertain too, even at long wavelengths. In a magnet one shift for all transitions is crude, and those within an ion's own shell, which colour many such crystals, are missing. r²SCAN misplaces the f levels of Ce, so the transitions from or to them are unreliable.", "The remaining notes are on the crystal's structure and ground state.", "The magnetic order is undecided, since the lowest states are too close to rank with confidence.", "Beside the open 4f shell of trivalent Ce, the gap in r²SCAN usually opens at the 4f levels, and one of this size was typically a third of HSE06's in our tests."]}, "run_times": {"this_property": ["HSE06 single point with band energies (72 atoms, 2×2×2 k-mesh, bands at 1 k-point, spin-polarised): 12 min on 16 vCPUs (Intel Xeon).", "r²SCAN single point with independent-particle optics, 2 runs (72 atoms, 4×4×4 k-mesh, spin-polarised): 1.8 min (1 k-point for the optics, 136 empty bands) and 7.4 min (234 empty bands, k·p interpolation between the k-points) on 16 vCPUs.", "Together these used 5.5 vCPU-hours."]}}